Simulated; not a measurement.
{"formula": "TlErS2", "space_group": "R-3m", "property": "Seebeck coefficient against doping and temperature", "of": {"carriers": "holes"}, "method": {"name": "Boltzmann equation at a constant relaxation time, on r²SCAN's bands with spin–orbit coupling and without rVV10", "program": "VASP 6.6.1 and BoltzTraP2 26.3.1", "known_error": "In our only tests with gaps over 1 eV in r²SCAN, on three oxides and TiCoSb, whose gaps reach 2.2 eV, it fell short of all 14 measured coefficients, typically by a third."}, "notes": ["The bands are VASP's, with its own PAW files, since our DFT code can't give spin–orbit coupling with the PAW files that we made to hold 4f in the core. So their gap without the coupling can differ from the ground state's.", "BoltzTraP2 interpolated the bands from 192 k-points that symmetry leaves distinct, and misses further points near the edges by about 1 meV.", "Each mass is that of one parabolic band with as many holes and the same conductivity or Seebeck coefficient.", "The values without an axis are for grains of all orientations side by side.", "While one sign of carrier conducts, the coefficient depends on how the relaxation time changes with energy, and not on its length. The second set of values has scattering in proportion to the density of states, which in doped crystals missed measurements by more, nearly always falling short, and sometimes had the wrong sign.", "The highest power factor is sought among the dopings of 10¹⁷ to 10²¹ per cm³ that give the coefficient the carriers' own sign, and leave the Fermi level within 0.5 eV of the gap.", "Doping only moves the Fermi level in the static crystal's bands, which is crude at 10²¹ per cm³. Phonon drag and polarons are left out, and whether the crystal can be so doped or so heated isn't calculated.", "The remaining notes are on the crystal's structure and ground state.", "Er is calculated as trivalent, with its 4f electrons held in the core, so their moment and levels are left out. Its PAW file is pslibrary's, regenerated with an added f projector that was set by agreement with VASP.", "The gap in r²SCAN+rVV10 is typically 20 to 30% too narrow, by our tests.", "With spin–orbit coupling a gap in r²SCAN+rVV10 is usually too narrow, so it needn't be nearer the real one than the gap without.", "The ground state's values with spin–orbit coupling are our DFT code's without it, plus the changes that VASP finds in r²SCAN, since our DFT code can't add it with our PAW files that hold 4f electrons in the core."], "caution": "Some of these results are doubtful; see the notes after them.", "structure": {"cell": {"a": 3.945, "c": 22.391}, "sites": [["Tl", "3a", 0, 0, 0], ["Er", "3b", 0, 0, 0.5], ["S", "6c", 0, 0, 0.2326]], "relaxed_in": "r²SCAN+rVV10", "starting_structure": "a measured one from the Crystallography Open Database"}, "values": {"net_doping_per_cm3": [1e+18, 1e+19, 1e+20, 1e+21], "seebeck_coefficient_microvolt_per_K": {"300 K": [377, 190, 59, null], "600 K": [470, 276, 111, null], "900 K": [527, 331, 154, null]}, "seebeck_coefficient_with_scattering_by_density_of_states_microvolt_per_K": {"300 K": [325, 144, 31, null], "600 K": [415, 222, 66, null], "900 K": [467, 272, 98, null]}, "seebeck_coefficient_by_axis_microvolt_per_K": {"a": {"300 K": [380, 192, 62, null], "600 K": [476, 282, 117, null], "900 K": [536, 340, 163, null]}, "c": {"300 K": [376, 188, 56, null], "600 K": [466, 272, 106, null], "900 K": [521, 325, 147, null]}}, "conductivity_over_relaxation_time_1e18_per_ohm_m_s": {"300 K": [0.079, 0.77, 6.8, null], "600 K": [0.073, 0.72, 6.5, null], "900 K": [0.068, 0.67, 6.2, null]}, "conductivity_over_relaxation_time_by_axis_1e18_per_ohm_m_s": {"a": {"300 K": [0.045, 0.44, 4.1, null], "600 K": [0.043, 0.42, 4.0, null], "900 K": [0.041, 0.41, 3.9, null]}, "c": {"300 K": [0.15, 1.4, 12, null], "600 K": [0.13, 1.3, 12, null], "900 K": [0.12, 1.2, 11, null]}}, "undoped_seebeck_coefficient_microvolt_per_K": {"900 K": 335}, "undoped_seebeck_coefficient_with_scattering_by_density_of_states_microvolt_per_K": {"900 K": 822}, "undoped_seebeck_coefficient_by_axis_microvolt_per_K": {"a": {"900 K": 129}, "c": {"900 K": 515}}, "undoped_conductivity_over_relaxation_time_1e18_per_ohm_m_s": {"900 K": 0.00065}, "undoped_conductivity_over_relaxation_time_by_axis_1e18_per_ohm_m_s": {"a": {"900 K": 0.00046}, "c": {"900 K": 0.001}}, "undoped_carriers_of_each_sign_per_cm3": {"900 K": 6800000000000000.0}, "fermi_level_below_the_valence_band_top_eV": {"300 K": [-0.05, 0.02, 0.17, null], "600 K": [-0.15, -0.03, 0.16, null], "900 K": [-0.28, -0.1, 0.13, null]}, "conductivity_mass_in_electron_masses": {"300 K": [0.36, 0.37, 0.42, null], "600 K": [0.39, 0.39, 0.43, null], "900 K": [0.42, 0.42, 0.45, null]}, "seebeck_mass_in_electron_masses": {"300 K": [0.4, 0.41, 0.43, null], "600 K": [0.42, 0.42, 0.44, null], "900 K": [0.43, 0.44, 0.45, null]}, "highest_power_factor_over_relaxation_time_1e10_W_per_m_K2_s": {"300 K": 3.0, "600 K": 8.2, "900 K": 15}, "doping_at_that_power_factor_per_cm3": {"300 K": 2e+19, "600 K": 7e+19, "900 K": 1e+20}, "seebeck_coefficient_at_that_power_factor_microvolt_per_K": {"300 K": 136, "600 K": 136, "900 K": 130}, "gap_of_these_bands_eV": 1.53}, "ground_state": {"method": "r²SCAN+rVV10", "program": "our DFT code", "energy_above_hull_meV_per_atom": 0, "magnetic_order_without_4f_moments": "none"}, "notes_on_the_results": {"notes": ["The bands have a gap of 1.53 eV, against a gap of 1.65 eV without spin–orbit coupling. The 4f electrons of Er are held in the core. That leaves out their moments, which would scatter the carriers, and their levels, which may lie in the gap and trap them.", "Within 0.3 eV of their top, the valence bands have maxima at the zone-boundary point k = (0, 0, 1.5) (one valley). Here k is in the reciprocal axes of the conventional cell. Valleys with a barrier of under 15 meV between them count as one.", "The undoped values hang on the gap, and the coefficient above all on the assumption that electrons and holes have the same relaxation time. At 900 K they hold only for a perfect crystal, since a real one's defects can outnumber so few carriers. At 900 K the coefficient can be tens of μV/K off, since the sums count no state over 18 kT from the Fermi level. At 300 and 600 K the gap is too wide for the sums to give them.", "A null Seebeck coefficient at one doping is where the Fermi level would lie over 0.5 eV beyond the gap, which wasn't calculated.", "The remaining notes are on the crystal's structure and ground state.", "The ground state's band edges weren't searched for again with spin–orbit coupling, so its gap with that may be too wide."]}, "run_times": {"this_property": ["VASP, r²SCAN single point, 2 runs (4 atoms): 18 s (49 k-points, light settings) and 39 s (242 k-points) on 4 vCPUs (AMD EPYC).", "VASP, r²SCAN single point with band energies (4 atoms, 100 k-points, bands at 149 k-points): 3.1 min on 4 vCPUs (AMD EPYC).", "VASP, r²SCAN+SOC single point with band energies, 4 runs (4 atoms, 100 k-points): from 4.1 min (bands at 3 k-points) to 18 min (bands at 121 k-points) on 4 vCPUs (AMD EPYC), summing to 41 min.", "BoltzTraP2, band interpolation and Boltzmann transport (4 atoms, 5 bands, 192 irreducible k-points): 12 s on 4 vCPUs (Intel Xeon).", "BoltzTraP2, band interpolation and search for valleys (4 atoms, 5 bands, 192 irreducible k-points): 9 s on 4 vCPUs (Intel Xeon).", "Together these used 3.1 vCPU-hours."]}}